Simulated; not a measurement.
{"formula": "CeYTe6", "space_group": "Amm2", "property": "orbital make-up of the electronic states", "method": {"name": "r²SCAN+rVV10, with Löwdin's projections of the states", "program": "our DFT code", "known_error": "In our tests on 61 crystals, our DFT code and VASP agreed within 0.05 eV on a centre and 1 point on a share nine times in ten, but another choice of orbitals often changes a share by 10 to 60% of itself, and typically moves a centre by 0.1 eV, or by 0.3 for an early metal's d and 0.7 for a metal's p."}, "notes": ["Our DFT code projects the states on free atoms' orbitals, made orthogonal by Löwdin's method, and our own script averages over energy, so counts and shares are approximate.", "A shell's centre is the mean energy of the middle 80% of its filled states, over all its element's atoms, and its marks are the means around their 10% and 90% points. Its count includes its share of the bonds, so a formally empty shell has one too.", "Energies are from the Fermi level, and states are counted down to −12 eV, or −17 for Ce 5d, Y 4d, Te 5s and Te 5p. A shell may have gaps between its marks, so its centre is a mean and needn't be a level. Weight in a distant band can pull a mark far out, and the centre too.", "Densities of states are of both spins, and are converged to about 5%, except beside narrow peaks and in dips. Those at the Fermi level are averaged over about 0.1 eV, so beside a steep edge they take in its tail.", "The rest of the states lies in shells that aren't named, such as most elements' outer s, or in no orbital, as between the atoms. Most metals' empty p shells aren't projected on, so their neighbours' counts and shares take in part of that weight.", "The d shells of Ce and Y are wide enough to take in part of the neighbours' states, so their weight in the filled states and at the Fermi level can be too high.", "These states are calculated without spin–orbit coupling, which would split Ce 4f and Te 5p.", "The remaining notes are on the crystal's structure and ground state.", "r²SCAN leaves the 4f electron of trivalent Ce at the Fermi level, which can make an insulator a metal. A partly filled 4f shell has several states in r²SCAN, and a calculation can end in one that is up to 0.1 eV per atom above the lowest.", "r²SCAN+rVV10 can give a metal moments that are too large, or that the real one lacks, and can choose the wrong order."], "caution": "The crystal's structure or ground state is in some doubt; see the notes after the results.", "structure": {"cell": {"a": 4.378, "b": 4.336, "c": 25.846}, "sites": [["Ce", "2a", 0, 0, 0], ["Y", "2b", 0.5, 0, 0.3385], ["Te", "2a", 0, 0, 0.2422], ["Te", "2a", 0, 0, 0.5981], ["Te", "2a", 0, 0, 0.8735], ["Te", "2b", 0.5, 0, 0.0981], ["Te", "2b", 0.5, 0, 0.4632], ["Te", "2b", 0.5, 0, 0.7426]], "relaxed_in": "r²SCAN+rVV10", "starting_structure": "a calculated one from the Alexandria database"}, "values": {"filled_shells": {"Ce 5d": {"electrons_per_atom": 2.1, "centre_eV": null, "lower_mark_eV": null, "upper_mark_eV": -1.2}, "Ce 4f": {"electrons_per_atom": 1.1, "centre_eV": -0.46, "lower_mark_eV": -1.9, "upper_mark_eV": -0.1}, "Y 4d": {"electrons_per_atom": 2.0, "centre_eV": null, "lower_mark_eV": null, "upper_mark_eV": -1.1}, "Te 5s": {"electrons_per_atom": 1.8, "centre_eV": -11.15, "lower_mark_eV": -12.9, "upper_mark_eV": -7.5}, "Te 5p": {"electrons_per_atom": 4.2, "centre_eV": -2.78, "lower_mark_eV": -5.4, "upper_mark_eV": -0.9}}, "states_at_the_fermi_level_per_eV_per_atom": 0.32, "mean_states_per_eV_per_atom_in_ranges_from_the_fermi_level": {"−1.5 to 0 eV": 0.64, "−0.3 to 0 eV": 0.49, "0 to 0.3 eV": 0.26, "0 to 1.5 eV": 0.74}, "shares_at_the_fermi_level_percent": {"Ce 4f": 47, "Te 5p": 44, "Te 5s": 3, "Ce 5d": 2, "Y 4d": 1, "the rest": 2}, "states_at_the_fermi_level_per_eV_per_atom_of_its_element": {"Ce 5d": 0.052, "Ce 4f": 1.23, "Y 4d": 0.03, "Te 5s": 0.014, "Te 5p": 0.19}}, "ground_state": {"method": "r²SCAN+rVV10", "program": "our DFT code", "energy_above_hull_meV_per_atom": 4, "magnetic_order": "ferromagnetic", "kind_of_order_is_decided_in_this_method": false}, "notes_on_the_results": {"notes": ["Part of Ce 5d lies far down, among the s bands, which pull its lower mark down to −9.9 eV, and can pull its centre too, which comes out at −3.09 eV, so neither is given as a value.", "Part of Y 4d lies far down, among the s bands, which pull its lower mark down to −9.5 eV, and can pull its centre too, which comes out at −2.91 eV, so neither is given as a value.", "Within 1.5 eV of the Fermi level the density of states, per eV and atom and averaged over about 0.1 eV, is highest (2.55) at the upper end of that range. Within 1.5 eV of the Fermi level it is lowest (0.24) at +0.30 eV.", "The remaining notes are on the crystal's structure and ground state.", "The magnetic order is undecided, since the lowest states are too close to rank with confidence."]}, "run_times": {"this_property": ["Our DFT code, r²SCAN+rVV10 single point with density of states (8 atoms, 8×8×8 k-mesh, 15×15×15 k-mesh for the density of states, spin-polarised): 8.6 min on 16 vCPUs (Intel Xeon)."]}}